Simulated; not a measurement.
{"formula": "Rb2(O2)F6", "space_group": "P1", "property": "Bader charges", "method": {"name": "r²SCAN, with Bader's analysis of the density", "program": "our DFT code", "known_error": "In our tests on over 100 crystals, our DFT code's and VASP's mean charges of an element differed by 0.01 e in the median, and by about 0.3 e at most, in perchlorates, where our DFT code's match a calculation with all the electrons."}, "notes": ["Sites are numbered by element in the order of the structure's list, and are given only where an element's atoms differ by 0.05 e or more.", "A Bader charge is not an oxidation state: in a salt it's usually smaller, and in an alloy it also counts how the atoms share the space.", "Our own script averages the atoms' charges, and gives any maximum of the density on a bond between two like atoms of a non-metal or metalloid to those atoms.", "The remaining notes are on the crystal's structure and ground state.", "DFT overbinds the F₃⁻ ion. In our test of the free ion, F⁻ and F₂ bind by 1.03 eV in CCSD(T), but by 1.76 in r²SCAN and 1.24 in HSE06. So a crystal that holds it can seem more stable than it is, by about that difference for each ion. In our tests on three salts of Br₃⁻ and I₃⁻, which are measured from the solid halogens, r²SCAN and HSE06 differed by under 0.1 eV, against 0.6 to 0.7 for those of F₃⁻.", "The gap of a halide in r²SCAN is typically 25 to 35% too narrow, by our tests."], "caution": "The crystal's structure or ground state is in some doubt; see the notes after the results.", "structure": {"cell": {"a": 5.248, "b": 5.736, "c": 6.447, "alpha": 69.37, "beta": 89.7, "gamma": 87.97}, "sites": [["Rb", "1a", 0, 0, 0], ["Rb", "1a", 0.5001, 0.4174, 0.2389], ["O", "1a", 0.5581, 0.8075, 0.5992], ["O", "1a", 0.7231, 0.6569, 0.639], ["F", "1a", 0.0141, 0.2276, 0.3341], ["F", "1a", 0.0477, 0.9946, 0.5672], ["F", "1a", 0.5138, 0.9034, 0.272], ["F", "1a", 0.6054, 0.3709, 0.7162], ["F", "1a", 0.4992, 0.8604, 0.8616], ["F", "1a", 0.9934, 0.4797, 0.0686]], "relaxed_in": "r²SCAN", "starting_structure": "a calculated one from the Open Quantum Materials Database"}, "values": {"mean_charges_e": {"Rb": 0.93, "O": 0.27, "F": -0.4}, "charges_of_unlike_sites_e": {"F1": -0.12, "F2": -0.29, "F3": -0.62, "F4": -0.37, "F5": -0.49, "F6": -0.51}, "mean_basin_volumes_Å3": {"Rb": 26.1, "O": 10.5, "F": 15.9}}, "ground_state": {"method": "r²SCAN", "program": "our DFT code", "energy_above_hull_meV_per_atom": 27, "magnetic_order": "none"}, "notes_on_the_results": {"notes": ["The basins leave out 7% of the cell, where the density is under 0.001 electrons per bohr³.", "The remaining notes are on the crystal's structure and ground state.", "The crystal's relaxation moved far from the starting structure."]}, "run_times": {"this_property": ["Our DFT code, r²SCAN single point with Bader charges (10 atoms, 240 k-points): 17 s on 16 vCPUs (Intel Xeon)."]}}